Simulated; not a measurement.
{"formula": "Si(CN2)2", "space_group": "Pn-3m", "property": "Seebeck coefficient against doping and temperature", "of": {"carriers": "electrons"}, "method": {"name": "Boltzmann equation at a constant relaxation time, on HSE06's bands with spin–orbit coupling", "program": "The DFT code and BoltzTraP2 26.3.1", "known_error": "In our only tests with gaps over 1 eV in r²SCAN, on three oxides and TiCoSb, whose gaps reach 2.2 eV, it fell short of all 14 measured coefficients, typically by a third. Our tests had bands that were fitted to HSE06's levels at fewer k-points."}, "notes": ["Each mass is that of one parabolic band with as many electrons and the same conductivity or Seebeck coefficient.", "While one sign of carrier conducts, the coefficient depends on how the relaxation time changes with energy, and not on its length. The second set of values has scattering in proportion to the density of states, which in doped crystals missed measurements by more, nearly always falling short, and sometimes had the wrong sign.", "Doping only moves the Fermi level in the static crystal's bands, which is crude at 10²¹ per cm³. Phonon drag and polarons are left out, and whether the crystal can be so doped or so heated isn't calculated.", "The remaining notes are on the crystal's structure and ground state.", "The gap in r²SCAN is typically 20 to 30% too narrow, by our tests."], "caution": "Some of these results are doubtful; see the notes after them.", "structure": {"origin_choice": 2, "cell": {"a": 6.641}, "sites": [["Si", "2a", 0.25, 0.25, 0.25], ["C", "4b", 0, 0, 0], ["N", "8e", 0.1043, 0.1043, 0.1043]], "relaxed_in": "r²SCAN", "starting_structure": "a calculated one from the Materials Project"}, "values": {"net_doping_per_cm3": [1e+18, 1e+19, 1e+20, 1e+21], "seebeck_coefficient_microvolt_per_K": {"300 K": [-672, -476, -295, -130], "600 K": [-770, -572, -374, -181], "900 K": [-807, -609, -410, -214]}, "seebeck_coefficient_with_scattering_by_density_of_states_microvolt_per_K": {"300 K": [-511, -315, -142, -91], "600 K": [-687, -490, -300, -161], "900 K": [-772, -574, -379, -204]}, "conductivity_over_relaxation_time_1e18_per_ohm_m_s": {"300 K": [0.017, 0.17, 1.6, 15], "600 K": [0.015, 0.15, 1.4, 14], "900 K": [0.014, 0.14, 1.3, 13]}, "fermi_level_above_the_conduction_band_bottom_eV": {"300 K": [-0.11, -0.05, 0.01, 0.09], "600 K": [-0.31, -0.19, -0.07, 0.07], "900 K": [-0.53, -0.35, -0.17, 0.03]}, "conductivity_mass_in_electron_masses": {"300 K": [1.7, 1.7, 1.7, 1.9], "600 K": [1.9, 1.9, 1.9, 2.0], "900 K": [2.1, 2.1, 2.1, 2.2]}, "seebeck_mass_in_electron_masses": {"300 K": [4.0, 4.1, 4.5, 5.0], "600 K": [4.3, 4.3, 4.3, 4.1], "900 K": [3.8, 3.8, 3.8, 3.6]}, "highest_power_factor_over_relaxation_time_1e10_W_per_m_K2_s": {"300 K": 27, "600 K": 45, "900 K": 59}, "doping_at_that_power_factor_per_cm3": {"300 K": 7e+20, "600 K": 1e+21, "900 K": 1e+21}, "seebeck_coefficient_at_that_power_factor_microvolt_per_K": {"300 K": -159, "600 K": -181, "900 K": -214}, "gap_of_these_bands_eV": 5.56}, "ground_state": {"method": "r²SCAN", "program": "dft", "energy_above_hull_meV_per_atom": 222, "magnetic_order": "none"}, "notes_on_the_results": {"notes": ["HSE06's levels were calculated at every k-point. A rough fit to them, from r²SCAN's bands, served only to choose the first of those k-points.", "The bands have a gap of 5.56 eV, against a gap of 4.82 eV in r²SCAN with spin–orbit coupling.", "Within 0.3 eV of their bottom, the conduction bands have minima at Γ (one valley), at R (one valley, shared by 2 bands, 0.13 eV higher) and at Γ (one valley, shared by 3 bands, 0.25 eV higher). Valleys with a barrier of under 15 meV between them count as one. Where two bands cross, the interpolation can make the crossing look like a valley.", "The sums count the calculated bands' states within 1.2 eV of the band edges, with BoltzTraP2's limit on the Fermi function's argument (fd._FD_XMAX) set to 60. For the second set, our script finds the mean squared velocity at each energy in bins of 0.005 meV, on up to eight randomly shifted k-meshes.", "BoltzTraP2 interpolated the bands from 104 k-points that symmetry leaves distinct, and misses further points near the edges by about 1 meV. As a check, the sums were repeated with those further points in the interpolation, with other random shifts. That changes the given tables of Seebeck coefficients and conductivities by 1% or less, with a coefficient's size taken as at least 86 μV/K and at most 500.", "The highest power factor is sought among the dopings of 10¹⁷ to 10²¹ per cm³ that give the coefficient the carriers' own sign, and leave the Fermi level within 0.5 eV of the gap. At 600 and 900 K it is still rising at one of those limits."]}, "run_times": {"this_property": ["r²SCAN+SOC single point with band energies, 3 runs (14 atoms, 32 k-points): from 5 s (bands at 14 k-points) to 17 s (bands at 65 k-points) on 16 vCPUs (AMD EPYC), summing to 35 s.", "r²SCAN+SOC single point with band energies, 2 runs (14 atoms, 32 k-points): 11 s (bands at 4 k-points) and 12 s (bands at 2 k-points) on 4 vCPUs (AMD EPYC).", "Gaussian-process model of a hybrid's correction to the bands, 4 runs: 1 to 2 s each on 4 vCPUs (AMD EPYC), summing to 7 s.", "HSE06+SOC single point with band energies, 4 runs (14 atoms, 3×3×3 k-mesh, light settings): from 81 s (bands at 16 k-points) to 28 min (bands at 126 k-points) on 16 vCPUs, summing to 32 min.", "BoltzTraP2, band interpolation and Boltzmann transport, 2 runs (14 atoms, 10 bands): 28 s (104 irreducible k-points) and 28 s (124 irreducible k-points) on 4 vCPUs (AMD EPYC).", "BoltzTraP2, band interpolation and search for valleys (14 atoms, 10 bands, 104 irreducible k-points): 3 s on 4 vCPUs (AMD EPYC).", "Together these used 8.8 vCPU-hours."]}}